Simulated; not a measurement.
{"material": "amorphous Y₀.₉B₀.₁O₁.₂₉N₀.₁₄ on 4H-SiC", "family": "amorphous insulators on GaN and silicon carbide", "design": {"channel": "4H-SiC", "host": "Y", "guest": "B", "share": 0.1, "nitrogen": 0.1}, "what": "one cell of amorphous Y₀.₉B₀.₁O₁.₂₉N₀.₁₄", "formula": "Y38B4N6O54", "method": "Quenched from the melt with the learned potential PET-MAD, which also gave the vibrations, and relaxed with its cell in r²SCAN (our DFT code). The gap with vibrations is from one snapshot, so its difference from the gap at rest is noisy. A gap is at Γ. It passes over one filled level for every 20 anions, and up to as many empty ones that are spread over fewer than ten atoms. The optical permittivity is from r²SCAN in VASP.", "check_against_measurements": {"summary": "Barriers for holes were compared with 18 photoemission values from three groups, mostly of simple oxides on GaN. A change of insulator within one group's values was 0.63 eV off, against 1.03 eV for predicting no change, but among the metal oxides alone it was hardly better than predicting no change. Barriers for electrons failed the same check (1.6 eV off, no better than no change), and oxynitrides, the interface's own dipole and the other properties are unchecked.", "properties": {"barrier for holes": {"bar": "missed, with an error in a change of 0.63 eV, where 0.5 was allowed and predicting no change gives 1.03", "least_change_taken_as_resolved": "0.65 eV"}}, "failed": {"barrier for electrons": "an error in a change of 1.63 eV, against a bar of 0.50 and 1.60 for predicting no change"}}, "known_limit": "Against 12 measured cases on GaN and SiC, ten of this method's conduction edges were within about 0.8 eV, as often high as low. MgO's was about 3 eV too low, and that of an oxide of Al and Ti 1.5 eV too high. So a change in the barrier for electrons between insulators was no better than predicting none.", "caveats": ["By our own rule, a cell is partly crystallised if its cations' strongest Bragg peak is over half a perfect crystal's. Glassy ones have 0.15 to 0.4 of it, and some lie between.", "The hybrid's gaps of these glasses can miss those of real films by about 2 eV either way. Silica's is 9.9 eV against a measured 8.9 (Afanas'ev and Stesmans, 2000), and MgO's barriers on GaN are 2.3 eV for holes and 0.1 for electrons, against a measured 1.2 and 2.8 (Supardan and colleagues, 2019)."], "quench_ps": 13.8, "partly_crystallised": false, "density_g_cm3": 4.783, "optical_permittivity_zz": 3.916, "gap_ev": {"r2scan": 3.036, "hse06": 3.893, "dielectric_dependent_pbe0": 4.665, "dielectric_dependent_pbe0_with_vibrations": 4.576}, "cations": {"B": {"anions_around": 3.0, "median_bond_angstrom": 1.402}, "Y": {"anions_around": 6.289, "median_bond_angstrom": 2.304}}, "largest_force_left_ev_angstrom": 0.054, "structure_from_learned_potential": {"lattice_angstrom": [[11.514, 0.0, 0.0], [0.0, 11.514, 0.0], [0.0, 0.0, 11.514]], "sites_fractional": [["B", 0.4914, 0.3773, 0.2331], ["Y", 0.4287, 0.9921, 0.9132], ["O", 0.9389, 0.3515, 0.9149], ["Y", 0.6617, 0.1856, 0.6745], ["Y", 0.1537, 0.1541, 0.6137], ["O", 0.3337, 0.6737, 0.8589], ["O", 0.9905, 0.6861, 0.1355], ["Y", 0.9029, 0.9133, 0.6252], ["O", 0.6026, 0.3457, 0.7764], ["O", 0.5113, 0.1373, 0.7967], ["B", 0.2033, 0.1442, 0.8943], ["N", 0.4727, 0.2543, 0.2476], ["O", 0.8956, 0.4193, 0.172], ["Y", 0.3727, 0.6557, 0.6726], ["Y", 0.7735, 0.4404, 0.8456], ["Y", 0.909, 0.4044, 0.5597], ["Y", 0.3976, 0.2835, 0.7565], ["Y", 0.7199, 0.9777, 0.8921], ["O", 0.7456, 0.0157, 0.6924], ["O", 0.8905, 0.9802, 0.9931], ["Y", 0.0234, 0.2654, 0.3122], ["O", 0.7205, 0.8331, 0.0402], ["O", 0.2616, 0.1396, 0.7917], ["O", 0.0789, 0.4183, 0.439], ["O", 0.2607, 0.1284, 0.9989], ["Y", 0.329, 0.6004, 0.3002], ["O", 0.2119, 0.7995, 0.3533], ["N", 0.4046, 0.924, 0.1151], ["B", 0.3263, 0.9673, 0.199], ["O", 0.8008, 0.8009, 0.8043], ["Y", 0.2946, 0.2979, 0.1], ["Y", 0.2327, 0.4301, 0.5692], ["N", 0.5512, 0.8749, 0.8288], ["Y", 0.3874, 0.8499, 0.4438], ["Y", 0.5864, 0.2489, 0.9515], ["O", 0.8638, 0.2962, 0.4115], ["O", 0.0472, 0.6218, 0.9175], ["O", 0.5971, 0.4339, 0.2591], ["N", 0.5908, 0.2711, 0.5143], ["Y", 0.0692, 0.5042, 0.1092], ["Y", 0.5983, 0.8924, 0.6409], ["O", 0.4185, 0.3455, 0.9508], ["O", 0.0026, 0.0588, 0.6786], ["O", 0.1063, 0.8538, 0.9701], ["Y", 0.1599, 0.7824, 0.1388], ["Y", 0.8238, 0.6617, 0.6654], ["O", 0.7224, 0.1632, 0.1936], ["O", 0.7517, 0.6768, 0.2674], ["O", 0.401, 0.4482, 0.19], ["Y", 0.3719, 0.5449, 0.9931], ["Y", 0.853, 0.2655, 0.0688], ["O", 0.8138, 0.2985, 0.6823], ["Y", 0.1018, 0.9642, 0.3508], ["Y", 0.0741, 0.4599, 0.8223], ["O", 0.9724, 0.5905, 0.4706], ["O", 0.4065, 0.4661, 0.6696], ["Y", 0.536, 0.0713, 0.1957], ["O", 0.9111, 0.5099, 0.7243], ["O", 0.0849, 0.1527, 0.9008], ["Y", 0.6364, 0.709, 0.8944], ["O", 0.4858, 0.9981, 0.5286], ["O", 0.3641, 0.0107, 0.3087], ["O", 0.2671, 0.8083, 0.6177], ["O", 0.2851, 0.5907, 0.4834], ["O", 0.1046, 0.1339, 0.4279], ["O", 0.2039, 0.9741, 0.1812], ["O", 0.7907, 0.6008, 0.967], ["Y", 0.6439, 0.6842, 0.4269], ["Y", 0.1508, 0.739, 0.8169], ["Y", 0.9283, 0.723, 0.3107], ["Y", 0.128, 0.7196, 0.5308], ["O", 0.1748, 0.5748, 0.6919], ["O", 0.7503, 0.7996, 0.5438], ["O", 0.7313, 0.5367, 0.5214], ["O", 0.647, 0.9336, 0.2566], ["N", 0.4757, 0.7202, 0.3236], ["O", 0.2006, 0.4305, 0.9771], ["O", 0.0743, 0.3208, 0.6703], ["O", 0.1479, 0.3489, 0.1992], ["O", 0.9691, 0.141, 0.1728], ["Y", 0.6901, 0.2877, 0.3455], ["Y", 0.5904, 0.4502, 0.618], ["B", 0.0491, 0.5275, 0.4007], ["Y", 0.9284, 0.1926, 0.791], ["O", 0.0921, 0.5818, 0.3064], ["O", 0.7027, 0.3786, 0.02], ["O", 0.9952, 0.8521, 0.4601], ["O", 0.5738, 0.0667, 0.0111], ["N", 0.3143, 0.2537, 0.5746], ["O", 0.7653, 0.1747, 0.8941], ["Y", 0.0662, 0.0302, 0.0475], ["Y", 0.9058, 0.7601, 0.9739], ["O", 0.0091, 0.7655, 0.6834], ["O", 0.2522, 0.6253, 0.1232], ["Y", 0.4329, 0.1713, 0.4533], ["Y", 0.5551, 0.7917, 0.1621], ["Y", 0.8092, 0.9848, 0.1726], ["Y", 0.7251, 0.5324, 0.1324], ["O", 0.5464, 0.6286, 0.0467], ["O", 0.5101, 0.7364, 0.5671], ["O", 0.6653, 0.5822, 0.7518], ["O", 0.9754, 0.8971, 0.2238]]}, "structure_after_r2scan": {"lattice_angstrom": [[11.395, 0.004, -0.109], [0.004, 11.597, -0.282], [-0.109, -0.282, 11.487]], "sites_fractional": [["B", 0.4888, 0.3841, 0.2359], ["Y", 0.4285, 0.9882, 0.9099], ["O", 0.939, 0.3554, 0.9133], ["Y", 0.6529, 0.1749, 0.6664], ["Y", 0.1535, 0.1592, 0.6119], ["O", 0.3362, 0.6716, 0.8646], ["O", 0.99, 0.6896, 0.139], ["Y", 0.9072, 0.9077, 0.6254], ["O", 0.5999, 0.3379, 0.7743], ["O", 0.5063, 0.1351, 0.7959], ["B", 0.1972, 0.1479, 0.8946], ["N", 0.471, 0.262, 0.247], ["O", 0.8911, 0.4317, 0.1721], ["Y", 0.3806, 0.6588, 0.6774], ["Y", 0.7714, 0.4412, 0.8442], ["Y", 0.9052, 0.3974, 0.5592], ["Y", 0.3958, 0.2866, 0.7605], ["Y", 0.7232, 0.974, 0.8933], ["O", 0.751, 0.013, 0.6956], ["O", 0.894, 0.9716, 0.9946], ["Y", 0.0308, 0.2638, 0.3124], ["O", 0.7193, 0.8346, 0.0388], ["O", 0.2516, 0.1545, 0.7915], ["O", 0.0749, 0.4226, 0.4389], ["O", 0.2608, 0.1256, 0.9959], ["Y", 0.3241, 0.6067, 0.3025], ["O", 0.2205, 0.798, 0.3573], ["N", 0.4089, 0.9262, 0.1137], ["B", 0.3309, 0.9675, 0.2001], ["O", 0.7984, 0.7963, 0.8033], ["Y", 0.2939, 0.3024, 0.0963], ["Y", 0.2357, 0.4319, 0.5683], ["N", 0.549, 0.8693, 0.8238], ["Y", 0.3968, 0.8522, 0.4423], ["Y", 0.5887, 0.2448, 0.9507], ["O", 0.8673, 0.2883, 0.4044], ["O", 0.0493, 0.6232, 0.9195], ["O", 0.595, 0.4441, 0.2648], ["N", 0.5919, 0.2649, 0.5081], ["Y", 0.0656, 0.5063, 0.1084], ["Y", 0.6049, 0.8856, 0.6412], ["O", 0.4213, 0.3475, 0.9538], ["O", 0.0057, 0.0586, 0.6722], ["O", 0.1085, 0.8534, 0.9706], ["Y", 0.1595, 0.7831, 0.1363], ["Y", 0.8245, 0.6559, 0.6627], ["O", 0.7211, 0.1749, 0.1848], ["O", 0.7435, 0.6836, 0.2665], ["O", 0.3972, 0.4529, 0.1922], ["Y", 0.3718, 0.5458, 0.9958], ["Y", 0.856, 0.2723, 0.0678], ["O", 0.8086, 0.2916, 0.6792], ["Y", 0.1075, 0.961, 0.3564], ["Y", 0.0742, 0.4604, 0.821], ["O", 0.9607, 0.591, 0.4739], ["O", 0.4057, 0.4677, 0.6763], ["Y", 0.5383, 0.0785, 0.1915], ["O", 0.9078, 0.5064, 0.7251], ["O", 0.0779, 0.1521, 0.9057], ["Y", 0.6332, 0.7085, 0.8946], ["O", 0.4962, 0.0012, 0.5358], ["O", 0.3712, 0.0106, 0.3127], ["O", 0.2614, 0.8025, 0.6399], ["O", 0.2912, 0.5898, 0.4871], ["O", 0.1103, 0.135, 0.4234], ["O", 0.2062, 0.9726, 0.1854], ["O", 0.7888, 0.6018, 0.9667], ["Y", 0.6394, 0.6652, 0.4241], ["Y", 0.1541, 0.7368, 0.8162], ["Y", 0.9236, 0.728, 0.3138], ["Y", 0.1305, 0.7159, 0.5324], ["O", 0.1729, 0.5719, 0.6915], ["O", 0.7545, 0.787, 0.5379], ["O", 0.7268, 0.5167, 0.5159], ["O", 0.654, 0.9496, 0.2559], ["N", 0.4773, 0.723, 0.3205], ["O", 0.2007, 0.4292, 0.9747], ["O", 0.0715, 0.3222, 0.6651], ["O", 0.1421, 0.3498, 0.1921], ["O", 0.9677, 0.1429, 0.1689], ["Y", 0.6891, 0.2974, 0.3439], ["Y", 0.5873, 0.4389, 0.6175], ["B", 0.0398, 0.5295, 0.4043], ["Y", 0.9238, 0.1904, 0.7876], ["O", 0.0869, 0.5866, 0.3159], ["O", 0.703, 0.3808, 0.0154], ["O", 0.0023, 0.8502, 0.4626], ["O", 0.5747, 0.0652, 0.0069], ["N", 0.3169, 0.2542, 0.5738], ["O", 0.7702, 0.1699, 0.9], ["Y", 0.0716, 0.0308, 0.0473], ["Y", 0.9055, 0.759, 0.9747], ["O", 0.0075, 0.7605, 0.6831], ["O", 0.2467, 0.6236, 0.1256], ["Y", 0.4316, 0.1686, 0.4497], ["Y", 0.5651, 0.7967, 0.1677], ["Y", 0.8153, 0.9964, 0.1727], ["Y", 0.7203, 0.5361, 0.1293], ["O", 0.5485, 0.6302, 0.0473], ["O", 0.5103, 0.7351, 0.5631], ["O", 0.6619, 0.5786, 0.7478], ["O", 0.9751, 0.9005, 0.2307]]}, "run_times": ["r²SCAN and HSE06 on the channel's crystal in our DFT code (8 atoms): 8 s on 16 vCPUs (Intel Xeon).", "melt, quench and vibrations of the glass with PET-MAD, 6 runs (102 atoms): 840 to 2,769 s each on 4 vCPUs (AMD EPYC, Intel Xeon).", "r²SCAN relaxation of the glass in our DFT code, 6 runs (102 atoms): 147 to 374 s each on 16 vCPUs (AMD EPYC, Intel Xeon).", "levels of the glass in our DFT code, once with HSE06 and twice with dielectric-dependent PBE0, 6 runs (102 atoms): 163 to 333 s each on 16 vCPUs (AMD EPYC, Intel Xeon).", "melt and quench of the insulator on the channel with PET-MAD, 10 runs (274 atoms): 671 to 1,818 s each on 16 vCPUs (AMD EPYC, Intel Xeon).", "r²SCAN relaxation of the stack in our DFT code, 10 runs (370 atoms): 213 to 967 s each on 16 vCPUs (AMD EPYC, Intel Xeon)."]}